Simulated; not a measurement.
{"formula": "Ca5PdAg2", "space_group": "Pbam", "property": "optical response and colour of a metal", "method": {"name": "r²SCAN", "program": "dft", "known_error": "In our tests on 21 metals, its reflectance near 633 nm missed the measured one by 4 percentage points in the median, but by 19 to 28 in copper, TiN and AuAl₂, and in an earlier test by 38 in VN."}, "notes": ["The spectrum is that of independent particles, without local fields or spin–orbit coupling. The free electrons' damping isn't calculated, but taken as 0.1 eV. The transitions between bands are smeared by 0.1 eV, and their lifetimes, which would smooth peaks and dips, are left out.", "A reflectance is a flat surface's at normal incidence, and the colour is that of its mirror reflection in daylight. They and ε are means over polarisations. The film is free-standing and has that mean ε, and the sunlight is AM1.5G. The sphere is far smaller than the wavelength, and a value for a range is a mean over photon energy.", "r²SCAN puts the filled d bands of Ag too high, so any transitions from them begin too low, in a true metal by some tenths of an eV.", "The lowest plasmon is taken as the first energy at which ε₁ rises through zero with an ε₂ under 2, or under 5 if that zero is sharp. The strongest peak of energy loss can lie far higher. Over 8 eV ε₁ often grazes zero, so the plasmon can be many eV wide, and another zero could have counted. Its energy hasn't been tested against measurement."], "structure": {"cell": {"a": 7.936, "b": 12.646, "c": 4.602}, "sites": [["Ca", "2a", 0, 0, 0], ["Ca", "4g", 0.1558, 0.2979, 0], ["Ca", "4h", 0.1783, 0.5838, 0.5], ["Pd", "2c", 0, 0.5, 0], ["Ag", "4h", 0.0572, 0.8325, 0.5]], "relaxed_in": "r²SCAN", "starting_structure": "a calculated one from the Alexandria database"}, "values": {"unscreened_plasma_energy_of_free_electrons_eV": 3.17, "least_unscreened_plasma_energy_over_polarisations_eV": 2.63, "polarisation_of_plasmon_and_onset": "along c", "lowest_plasmon_eV": 9.96, "interband_onset_eV": null, "reflectance_percent": {"450 nm": 57, "550 nm": 66, "633 nm": 72, "650 nm": 72}, "permittivity_at_633_nm": {"ε1": -10, "ε2": 7.6}, "interband_ε2": {"0.5 eV": 77, "0.75 eV": 50, "1 eV": 35, "1.25 eV": 23, "1.5 eV": 16, "2 eV": 7.0, "3 eV": 3.3, "5 eV": 2.9}, "plasmonic_quality_−ε1/ε2_at_633_nm": 1.4, "colour_CIELAB": {"L*": 85, "a*": 3, "b*": 8, "C*": 9}, "sunlight_absorbed_by_an_opaque_piece_percent": 31, "daylight_through_a_10_nm_film_percent": 51, "width_of_hyperbolic_range_eV": 0.0, "absorption_of_a_small_sphere_in_water_um2_per_um3": {"400 to 700 nm": 49, "700 to 1350 nm": 5.1}, "mean_interband_ε2_from_800_to_2500_nm": 37}, "ground_state": {"method": "r²SCAN", "program": "dft", "energy_above_hull_meV_per_atom": 35, "magnetic_order": "none"}, "notes_on_the_results": {"notes": ["The free electrons' plasma energy is 3.17 eV (2.6 along a, 3.4 along b and 3.5 along c). The plasmon is given for light polarised along c, where the crystal conducts best. That polarisation's ε₁ first rises through zero at 4.00 eV, but with an ε₂ of 3.0 that is too damped to count as a plasmon. With such a loss a zero counts only if its width is under a fifth of its energy, and this one's width is 2.73 eV. The lowest zero that is sharp, or has little loss, is the plasmon at 9.96 eV.", "Up to 8 eV, the mean ε₂ of the transitions between bands has a local peak of 3.3 at 6.2 eV. For light polarised along c, the ε₂ of the transitions between bands is already over 1 at 0.3 eV, the lowest energy that is looked at, so no onset is given. A clear window, in which it stays under 1 just above the plasmon, is looked for only where the plasmon lies under 5 eV.", "Between 0.5 and 5 eV, a small sphere of it in water absorbs with its most prominent peak at 3.00 eV, where its cross-section for each volume is 92 μm² per μm³ and ε is −2.7 + 2.9i for the polarisation that absorbs most. The sphere's plasmon needs ε₁ near −3.5 and a small ε₂.", "From 4.01 eV to 4.82 eV, ε₁ is negative for one polarisation and positive for another, and that is the widest of several such stretches. But to count as hyperbolic it has to be larger in size than ε₂ in both, and no such range is 0.05 eV wide. Within that stretch it comes nearest at 4.75 eV, where ε is −0.24 + 2.0i along a, 0.33 + 2.7i along b and 0.07 + 3.1i along c."]}, "run_times": {"this_property": ["r²SCAN single point with independent-particle optics (16 atoms, 144 k-points, 72-point k-mesh for the optics, 293 bands, k·p interpolation between the k-points): 74 s on 16 vCPUs (AMD EPYC)."]}}